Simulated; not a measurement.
{"formula": "Sr3SnO", "space_group": "Pm-3m", "property": "pair of antisites", "of": {"defect": "Sn and Sr on each other's sites", "ends_as": "another defect, in which an exchanged atom lies far from the site that it was given", "charge": 0}, "method": {"name": "r²SCAN+rVV10 supercell, relaxed in a fixed cell", "program": "dft", "known_error": "It wasn't checked against measurement; in seven tests a larger cell changed it by up to 0.34 eV, and may change it by more where the two atoms aren't neighbours or leave their sites."}, "notes": ["Two nearby atoms of unlike elements, from among Sn and Sr, were exchanged in a supercell of 50 atoms that repeats every 11.5 Å, and all atoms were relaxed in the fixed cell.", "The values leave out spin–orbit coupling."], "caution": "The crystal's structure or ground state is in some doubt; see the notes after the results.", "structure": {"cell": {"a": 5.122}, "sites": [["Sr", "3c", 0, 0.5, 0.5], ["Sn", "1a", 0, 0, 0], ["O", "1b", 0.5, 0.5, 0.5]], "relaxed_in": "r²SCAN+rVV10", "starting_structure": "a calculated one from the Materials Project"}, "values": {"energy_to_exchange_two_nearby_atoms_eV": 6.73}, "ground_state": {"method": "r²SCAN+rVV10", "program": "dft", "energy_above_hull_meV_per_atom": 0, "magnetic_order": "none"}, "notes_on_the_results": {"notes": ["The pair is Sn–Sr (3.62 Å), whose exchange takes 6.73 eV.", "The exchanged Sn ends 1.7 Å from the site that it was given, so the energy is that of what the swap turns into, and not of a plain pair of antisites. The distances that shorten by 0.4 Å or more, to under 3.6 Å, are 1 Sn–Sr from 3.62 to 2.96 Å, 2 Sn–Sr from 3.62 to 3.12 Å, 1 Sn–Sr from 5.12 to 3.41 Å and 1 Sn–Sn from 3.62 to 2.97 Å. One Sn atom moves by 1.7 Å.", "A learned potential (PET-OMat) gave DFT its first guess, and found no other low minimum by pushing the atoms around this pair, leaving aside any in which it goes back.", "The remaining notes are on the crystal's structure and ground state.", "The ground state's bands, in r²SCAN+rVV10, touch or overlap only slightly, and that functional can close a real gap."]}, "run_times": {"this_property": ["The learned potential PET-OMat, relaxations of a supercell with an antisite pair (50 atoms, 1 defect position): 19 s on 16 vCPUs (Intel Xeon).", "r²SCAN+rVV10 relaxation in a fixed cell, 2 runs (50 atoms, 18 k-points): 8.4 min (5 steps) and 21 min (18 steps) on 16 vCPUs (AMD EPYC).", "r²SCAN+rVV10 single point, 2 runs: 29 s (5 atoms, 1,200 k-points) and 8.6 min (50 atoms, 120 k-points) on 16 vCPUs (AMD EPYC).", "r²SCAN+rVV10 single point (5 atoms, 180 k-points): 16 s on 4 vCPUs (Intel Xeon).", "Together these used 10 vCPU-hours.", "Its runs, timed or not, include those on the perfect crystal."]}}